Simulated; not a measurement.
{"formula": "BaMnH2Cl8", "space_group": "C2/m", "property": "orbital make-up of the electronic states", "method": {"name": "r²SCAN+U+rVV10 (U = 1.7 eV on Mn), with Löwdin's projections of the states", "program": "our DFT code", "known_error": "In our tests on eleven compounds of Cr to Ni, VASP's U, which acts on other orbitals than our DFT code's, gave the d states 1 to 9 points more of the valence edge, in one made the lowest empty state another band's, and moved the d states' centre up by up to 0.4 eV and the anion's p down by up to 0.6 in the five where those were compared, while another choice of orbitals often changes a share by 10 to 60% of itself."}, "notes": ["Our DFT code projects the states on free atoms' orbitals, made orthogonal by Löwdin's method, and our own script averages over energy, so counts and shares are approximate.", "A shell's centre is the mean energy of the middle 80% of its filled states, over all its element's atoms, and its marks are the means around their 10% and 90% points. Its count includes its share of the bonds, so a formally empty shell has one too.", "Energies are from the valence-band top, and states are counted down to −12 eV, or −17 for Ba 5p and Cl 3p. A shell may have gaps between its marks, so its centre is a mean and needn't be a level. Weight in a distant band can pull a mark far out, and the centre too.", "The U lowers the filled states of the shell that it acts on and raises the empty ones, so these figures depend on its size.", "The shares of the highest filled and the lowest empty state are means over any states that are degenerate with them. Those within 0.3 eV can differ, since a flatter band nearby can outweigh that state.", "The rest of the states lies in shells that aren't named, such as most elements' outer s, or in no orbital, as between the atoms. Most metals' empty p shells aren't projected on, so their neighbours' counts and shares take in part of that weight.", "The empty d shell of Ba is projected on for the shares, and not for the counts.", "The d shell of Ba is wide enough to take in part of the neighbours' states, so its weight in the filled states can be too high.", "These states are calculated without spin–orbit coupling, which would split Ba 5p.", "The remaining notes are on the crystal's structure and ground state.", "In our tests on five chlorides and bromides, the gap in r²SCAN with a U was up to 1.5 eV too narrow.", "r²SCAN+U+rVV10 can choose the wrong magnetic order, or give one to a crystal that really has none."], "values": {"filled_shells": {"Ba 5p": {"electrons_per_atom": 6.0, "centre_eV": -11.57, "lower_mark_eV": -11.9, "upper_mark_eV": -11.4}, "Mn 3d": {"electrons_per_atom": 5.0, "centre_eV": -4.05, "lower_mark_eV": -4.8, "upper_mark_eV": -2.0}, "H 1s": {"electrons_per_atom": 0.5, "centre_eV": -5.7, "lower_mark_eV": -5.8, "upper_mark_eV": -5.0}, "Cl 3p": {"electrons_per_atom": 5.4, "centre_eV": -2.03, "lower_mark_eV": -4.4, "upper_mark_eV": -0.6}}, "shares_within_0.3_eV_of_the_valence_band_top_percent": {"Cl 3p": 98, "Mn 3d": 1}, "shares_within_0.3_eV_of_the_conduction_band_bottom_percent": {"Cl 3p": 60, "Mn 3d": 36, "Ba 5d": 1, "the rest": 3}, "shares_of_the_highest_filled_state_percent": {"Cl 3p": 99}, "shares_of_the_lowest_empty_state_percent": {"Cl 3p": 58, "Mn 3d": 37, "Ba 5d": 1, "the rest": 3}}, "structure": {"cell": {"a": 10.228, "b": 6.752, "c": 8.305, "beta": 102.78}, "sites": [["Ba", "2a", 0, 0, 0], ["Mn", "2c", 0, 0, 0.5], ["H", "4i", 0.2764, 0, 0.7652], ["Cl", "4i", 0.2272, 0, 0.5364], ["Cl", "4i", 0.3147, 0, 0.936], ["Cl", "8j", -0.0172, 0.2432, 0.3042]], "relaxed_in": "r²SCAN+U+rVV10 (U = 1.7 eV on Mn)", "starting_structure": "a calculated one from the Alexandria database"}, "ground_state": {"method": "r²SCAN+U+rVV10", "program": "our DFT code", "energy_above_hull_meV_per_atom": 58, "magnetic_order": "antiferromagnetic"}, "notes_on_the_results": {"notes": ["The highest energy at which Ba 5p holds most of the states is −11.35 eV, and the next band begins 5.45 eV above that."]}, "run_times": {"this_property": ["Our DFT code, r²SCAN+U+rVV10 single point with density of states, 2 runs (24 atoms, 45 k-points, 420-point k-mesh for the density of states, spin-polarised): 4.0 to 8.0 min each on 16 vCPUs (Intel Xeon).", "Of these, the runs added for the analysis of the shells (methods run: r²SCAN+U+rVV10) used 65 vCPU-minutes.", "Of these, the runs added for the analysis of the band edges (methods run: r²SCAN+U+rVV10) used 2.1 vCPU-hours.", "A calculation may also rest on runs that weren't added for it."]}}